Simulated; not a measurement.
{"formula": "CaMgSi", "space_group": "Pnma", "property": "effective masses", "method": {"name": "r²SCAN without spin–orbit coupling or phonons, as the bare bands' conductivity masses, averaged over each edge's carriers at 300 K", "program": "The DFT code and BoltzTraP2 26.3.1"}, "notes": ["A carrier's mass is the harmonic mean over directions.", "The distance to the next band is the least at one k-point, among the states within 0.1 eV of the edge.", "Coordinates of k are in the reciprocal axes of the conventional cell."], "caution": "Some of these results are doubtful; see the notes after them.", "values": {"electron_mass_mₑ": 0.5, "electron_masses_by_direction_mₑ": {"along c": 0.35, "along b": 0.39, "along a": 1.6}, "electron_density_of_states_mass_mₑ": 1.3, "effective_density_of_conduction_states_at_300_K_per_cm3": 3.8e+19, "conduction_bottom_at": "zone-boundary point k = (0, 0.5, 0.5)", "distance_to_the_next_conduction_band_eV": 0.0, "hole_mass_mₑ": 0.34, "hole_masses_by_direction_mₑ": {"along a": 0.17, "along c": 0.51, "along b": 0.96}, "hole_density_of_states_mass_mₑ": 0.44, "effective_density_of_valence_states_at_300_K_per_cm3": 7.2e+18, "valence_top_at": "Γ", "distance_to_the_next_valence_band_eV": 0.03}, "structure": {"cell": {"a": 7.472, "b": 4.425, "c": 8.275}, "sites": [["Ca", "4c", 0.0188, 0.25, 0.181], ["Mg", "4c", 0.1434, 0.25, 0.5638], ["Si", "4c", 0.2709, 0.25, 0.886]], "relaxed_in": "r²SCAN", "starting_structure": "a measured one from the Crystallography Open Database"}, "ground_state": {"method": "r²SCAN", "program": "dft", "energy_above_hull_meV_per_atom": 0, "magnetic_order": "none"}, "notes_on_the_results": {"notes": ["Two bands meet at the conduction bottom.", "The gap of these bands, 0.16 eV, is well under HSE06's with spin–orbit coupling, 0.29, so a light band's mass is probably too light.", "The remaining notes are on the crystal's structure and ground state.", "Learned potentials relaxed some other structures of this formula and put them higher, and DFT didn't calculate them, so one may still be lower.", "In r²SCAN, a gap as narrow as this crystal's is often half the real one, or less."], "on_the_method": {"known_error": "These bands' gap is far from HSE06's, which our tests don't cover, and a light band's mass can then be off by a factor of two or more."}}, "run_times": {"this_property": ["r²SCAN single point with band energies, 2 runs (12 atoms, 90 k-points): 8 s (bands at 48 k-points) and 10 s (bands at 1 k-point) on 4 vCPUs.", "r²SCAN single point with band energies, 5 runs (12 atoms, 90 k-points): from 8 s to 24 s (both of those: bands at 320 k-points) on 16 vCPUs, summing to 87 s.", "BoltzTraP2, band interpolation and Boltzmann transport (12 atoms, 5 bands, 744 irreducible k-points): 17 s on 4 vCPUs (AMD EPYC).", "Together these used 26 vCPU-minutes."]}}